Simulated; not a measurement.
{"formula": "Ti5CuZn4", "space_group": "Pmma", "property": "orbital make-up of the electronic states", "method": {"name": "r²SCAN, with Löwdin's projections of the states", "program": "our DFT code", "known_error": "In our tests on 61 crystals, our DFT code and VASP agreed within 0.05 eV on a centre and 1 point on a share nine times in ten, but another choice of orbitals often changes a share by 10 to 60% of itself, and typically moves a centre by 0.1 eV, or by 0.3 for an early metal's d and 0.7 for a metal's p."}, "notes": ["Our DFT code projects the states on free atoms' orbitals, made orthogonal by Löwdin's method, and our own script averages over energy, so counts and shares are approximate.", "A shell's centre is the mean energy of the middle 80% of its filled states, over all its element's atoms, and its marks are the means around their 10% and 90% points. Its count includes its share of the bonds, so a formally empty shell has one too.", "In our tests against measurement (in arXiv:1505.05245 and arXiv:2007.11150), r²SCAN put the d states of Zn and Cd 1.6 to 3.2 eV too high.", "Energies are from the Fermi level, and states are counted down to −12 eV, or −17 for Ti 3d and Zn 3d. A shell may have gaps between its marks, so its centre is a mean and needn't be a level. Weight in a distant band can pull a mark far out, and the centre too.", "Densities of states are of both spins, and are converged to about 5%, except beside narrow peaks and in dips. Those at the Fermi level are averaged over about 0.1 eV, so beside a steep edge they take in its tail.", "The rest of the states lies in shells that aren't named, such as most elements' outer s, or in no orbital, as between the atoms. Most metals' empty p shells aren't projected on, so their neighbours' counts and shares take in part of that weight.", "The remaining notes are on the crystal's structure and ground state.", "r²SCAN can give a metal moments that are too large, or that the real one lacks, and can choose the wrong order."], "caution": "The crystal's structure or ground state is in some doubt; see the notes after the results.", "structure": {"cell": {"a": 4.436, "b": 14.586, "c": 4.706}, "sites": [["Ti", "2e", 0.25, 0, 0.1809], ["Ti", "4k", 0.25, 0.2023, 0.1828], ["Ti", "4k", 0.25, 0.4055, 0.1881], ["Cu", "2f", 0.25, 0.5, 0.6686], ["Zn", "4k", 0.25, 0.1009, 0.6743], ["Zn", "4k", 0.25, 0.3042, 0.677]], "relaxed_in": "r²SCAN", "starting_structure": "a calculated one from the Alexandria database"}, "values": {"filled_shells": {"Ti 3d": {"electrons_per_atom": 3.1, "centre_eV": -1.54, "lower_mark_eV": -4.3, "upper_mark_eV": -0.3}, "Cu 3d": {"electrons_per_atom": 9.6, "centre_eV": -3.36, "lower_mark_eV": -4.0, "upper_mark_eV": -2.5}, "Zn 3d": {"electrons_per_atom": 9.9, "centre_eV": -7.38, "lower_mark_eV": -7.7, "upper_mark_eV": -7.1}}, "states_at_the_fermi_level_per_eV_per_atom": 0.64, "mean_states_per_eV_per_atom_in_ranges_from_the_fermi_level": {"−1.5 to 0 eV": 0.82, "−0.3 to 0 eV": 0.63, "0 to 0.3 eV": 0.59, "0 to 1.5 eV": 0.82}, "shares_at_the_fermi_level_percent": {"Ti 3d": 77, "Cu 3d": 2, "Zn 3d": 1, "the rest": 20}, "states_at_the_fermi_level_per_eV_per_atom_of_its_element": {"Ti 3d": 0.99, "Cu 3d": 0.12, "Zn 3d": 0.017}}, "ground_state": {"method": "r²SCAN", "program": "our DFT code", "energy_above_hull_meV_per_atom": 31, "magnetic_order": "antiferromagnetic", "kind_of_order_is_decided_in_this_method": false}, "notes_on_the_results": {"notes": ["Within 1.5 eV of the Fermi level the density of states, per eV and atom and averaged over about 0.1 eV, is highest (1.55) at the upper end of that range. Within 1.5 eV of the Fermi level it is lowest (0.56) at +0.30 eV.", "The remaining notes are on the crystal's structure and ground state.", "The crystal's relaxation began in space group P4/mmm with 10 atoms in the primitive cell, and didn't keep that symmetry.", "The magnetic order is undecided, since the lowest states are too close to rank with confidence.", "Against the structure on which the magnetic orders were first compared, the lowest one's relaxation strains the crystal by up to 3.0% and shifts atoms by up to 0.37 Å."]}, "run_times": {"this_property": ["Our DFT code, r²SCAN single point with density of states (40 atoms, 96 k-points, 525-point k-mesh for the density of states, spin-polarised): 6.4 min on 16 vCPUs (AMD EPYC)."]}}